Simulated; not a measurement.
{"formula": "C6H3Cl2OTl", "space_group": "P2_1/c", "property": "point defect", "of": {"defect": "N on O's site"}, "method": {"name": "DD-RSH-CAM supercell at one k-point, with the atoms held where r²SCAN+rVV10 left them after a search in PBEsol, and corrected for its size, with a higher spin's energy counted from its closed shell's by a second code", "program": "VASP 6.6.1, with our DFT code for the band gap and the permittivities, our DFT code for the energy of a higher spin against its closed shell, and pydefect 0.10.1 for the correction", "known_error": "Four deep acceptors' levels were 0.4 to 1.2 eV deeper than measured. None of those checks against measurement had a state whose energy was counted from its closed shell's by a second code, as one is here."}, "notes": ["VASP then ran DD-RSH-CAM on four of the defect's structures and on the perfect cell, with the atoms held. Those are the states that were stable in r²SCAN or might become so, and the hybrid hasn't tested any other charge. The valence-band top is the perfect cell's highest level, moved by r²SCAN's step from its k-point to the true top, and the gap of 4.9 eV is DD-RSH-CAM's by our DFT code. These values leave out spin–orbit coupling, which narrows the ground state's gap by 0.20 eV. DD-RSH-CAM's share of exact exchange falls from 100% at short range to 29% at long range, which is the inverse of the crystal's electronic permittivity, and is half way between at 0.4 Å.", "The remaining notes are on the crystal's structure and ground state.", "The gap in r²SCAN+rVV10 is typically 20 to 30% too narrow, by our tests.", "With spin–orbit coupling a gap in r²SCAN+rVV10 is usually too narrow, so it needn't be nearer the real one than the gap without."], "caution": "Some of these results are doubtful; see the notes after them.", "values": {"host_band_gap_eV": 4.95, "stable_charges": [1, 0, -1], "transition_levels": [{"charges": "+1/0", "above_valence_band_eV": null, "below_conduction_band_eV": null}, {"charges": "0/-1", "above_valence_band_eV": 2.53, "below_conduction_band_eV": 2.41}]}, "structure": {"cell": {"a": 3.808, "b": 19.86, "c": 9.657, "beta": 94.3}, "sites": [["Tl", "4e", 0.24, 0.0747, 0.0988], ["H", "4e", 0.1439, 0.6797, 0.5725], ["H", "4e", 0.2098, 0.1124, 0.4858], ["H", "4e", 0.4064, 0.2311, 0.5197], ["C", "4e", 0.2848, 0.6643, 0.6691], ["C", "4e", 0.3582, 0.7107, 0.7741], ["C", "4e", 0.3549, 0.1275, 0.5816], ["C", "4e", 0.3863, 0.5963, 0.6866], ["C", "4e", 0.4293, 0.0803, 0.6851], ["C", "4e", 0.4622, 0.194, 0.6004], ["O", "4e", 0.3197, 0.5519, 0.5871], ["Cl", "4e", 0.2097, 0.7068, 0.2471], ["Cl", "4e", 0.282, 0.5021, 0.1583]], "relaxed_in": "r²SCAN+rVV10", "starting_structure": "a measured one from the Crystallography Open Database"}, "ground_state": {"method": "r²SCAN+rVV10", "program": "our DFT code", "energy_above_hull_meV_per_atom": 339, "magnetic_order": "none"}, "notes_on_the_results": {"notes": ["Charges from +1 to −1 were calculated, in a supercell of 156 atoms whose images lie 10.6 Å apart. There, at one mean-value k-point, away from Γ, VASP relaxed nine defect structures with PBEsol, and then, with r²SCAN+rVV10, the best at each charge that the defect held. A relaxation stops, often at its first step in the second functional, once it is predicted to gain under 4 meV more in the first or 8 meV in the second, and that gain is counted. One that runs out of steps may have up to 50 meV left. The size correction (after Kumagai and Oba) uses a static permittivity taken as 4.3 to 5.6 by axis. In our DFT code's perturbation theory with r²SCAN a polar vibration is too near zero in frequency to fix the permittivity, and that vibration is taken as real and very soft.", "As the Fermi level rises through the gap, the defect's charge goes from +1 to 0, then −1. (0/−1) lies 2.53 eV above the valence-band top and 2.41 eV below the conduction-band bottom.", "At a charge of −1, it has 1 C at 1.35 Å, where O had 1 C at 1.32 Å. At a charge of 0, with one unpaired electron and 55% of the atoms' spin on one N and two C, it has 1 C at 1.32 Å, where O had 1 C at 1.32 Å. At a charge of +1, with two unpaired electrons and 50% of the atoms' spin on one N, it has 1 C at 1.32 Å, where O had 1 C at 1.32 Å.", "Where a closed shell's last filled and first empty orbitals lay close in energy and were at least partly localised, our DFT code relaxed it in r²SCAN+rVV10 both without spin and as a triplet. For the charge of +1, where they lay 0.03 eV apart, the triplet was then relaxed in VASP too, and there it lies 0.27 eV lower than the closed shell, and so takes its place. Our DFT code then ran DD-RSH-CAM on both spins, each held at its own structure in r²SCAN+rVV10. The higher spin's energy is VASP's for the closed shell plus our DFT code's difference, and its atoms' spins are our DFT code's, by Hirshfeld's partition. In DD-RSH-CAM the triplet at +1 is 0.82 eV lower than the closed shell, and takes its place. No state with opposed spins and no net moment was sought.", "At a charge of 0, DD-RSH-CAM leaves a force of 0.9 eV/Å, net of any in the perfect cell, on an atom, so that state might gain up to some tenths of an eV by relaxing. With self-interaction taken out, the study in r²SCAN traps a hole 1.86 eV from the valence-band top, at a charge of 0. Methods can differ by half an eV or more on such a carrier, even on one structure.", "Each charge's spin was chosen at a k-point that splits degenerate levels, and in PBEsol unless another came close there or a triplet was run as above, so a higher one may be the true one. Only the nearest neighbours are listed, so longer bonds may be left out.", "In the study in r²SCAN, the last hole at a charge of +1 is bound hardly more deeply, if at all, than one that traps itself in the perfect crystal, which gains 0.31 eV with its self-interaction avoided. So it may belong or pass to the host, and that charge may not be stable. In our tests on nine oxides of Zn, Cd or main-group metals, DD-RSH-CAM's gap was always wider than the measured one, by 0.7 eV on average. So this gap may be too wide, and levels may lie nearer one edge or both than is given.", "With two or more holes, this defect may have a lower structure than the search found, since the atoms around it can then bond or move in more ways than were tried. So the values that this is likeliest to change aren't given, and the others are for the structures that were found."]}, "run_times": {"this_property": ["Our DFT code, r²SCAN DFPT permittivity and Born charges with their ground state (52 atoms, 16 k-points, further k-points of its own for the field's response): 2.6 min on 16 vCPUs (Intel Xeon).", "Our DFT code, RPA@r²SCAN dielectric matrix at one q-point with its ground state (52 atoms, 2 k-points, 3,038 empty bands, 100 eV screening cutoff): 6.1 min on 16 vCPUs (Intel Xeon).", "Our DFT code, DD-RSH-CAM single point (52 atoms, 10 k-points): 4.2 min on 32 vCPUs (Intel Xeon).", "Our DFT code, DD-RSH-CAM's screened stand-in single point with band energies (52 atoms, 10 k-points, bands at 5 k-points): 3.9 min on 32 vCPUs (Intel Xeon).", "Our DFT code, r²SCAN single point, 2 runs (52 atoms): 10 s (16 k-points) and 22 s (54 k-points) on 16 vCPUs (AMD EPYC).", "Our DFT code, r²SCAN single point with band energies, 4 runs (52 atoms): from 15 s (28 k-points, bands at 4 k-points) to 24 s (16 k-points, bands at 48 k-points) on 16 vCPUs (AMD EPYC), summing to 81 s.", "Our DFT code, HSE06 single point with band energies (52 atoms, 10 k-points, bands at 5 k-points): 3.8 min on 32 vCPUs (AMD EPYC).", "Our DFT code, r²SCAN DFPT Γ-point phonons, permittivity and Born charges with their ground state (52 atoms, 16 k-points, further k-points of its own for the field's response): 4.2 min on 16 vCPUs (AMD EPYC).", "pydefect, finite-size charge corrections, 35 runs: 2 to 18 s each on 4 vCPUs, summing to 3.5 min.", "Our DFT code, r²SCAN+rVV10 relaxation of a supercell's atoms, to compare its spins (156 atoms, 1 k-point, 4 steps): 3.9 min on 4 vCPUs (Intel Xeon).", "Our DFT code, r²SCAN+rVV10 relaxation of a supercell's atoms, to compare its spins (156 atoms, 1 k-point, spin-polarised, 6 steps): 12 min on 16 vCPUs (Intel Xeon).", "Our DFT code, DD-RSH-CAM single point of a supercell, to compare its spins, 2 runs (156 atoms, 1 k-point): 23 min (spin-polarised) and 56 min on 4 vCPUs (Intel Xeon).", "Its runs, timed or not, include those on the perfect crystal, and the semilocal search for the defect's structures."]}}